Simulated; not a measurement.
{"formula": "LiMgAs", "space_group": "F-43m", "property": "dielectric response", "method": {"name": "r²SCAN perturbation theory, at 0 K", "program": "dft", "known_error": "In our tests against measurements, in r²SCAN, electronic permittivities of main-group and closed-shell compounds were typically 4% too high (65 crystals), and static ones under 20 were 4% off (85, mostly measured at room temperature)."}, "notes": ["The indices and the reflectance, at normal incidence, hold well below the gap and above the vibrations, and the polarisability is by Clausius and Mossotti's relation.", "The listed frequencies are harmonic, at Γ and transverse, with each degenerate set given once. Stability away from Γ wasn't calculated.", "The static permittivity is for a cell that keeps its shape, so it leaves out any part from a piezoelectric strain.", "The remaining notes are on the crystal's structure and ground state.", "The gap in r²SCAN is typically 20 to 30% too narrow, by our tests."], "caution": "Some of these results are doubtful; see the notes after them.", "values": {"static_permittivity": 11.3, "electronic_permittivity": 6.81, "ionic_permittivity": 4.47, "refractive_index": 2.61, "principal_refractive_indices": [2.61, 2.61, 2.61], "birefringence": 0.0, "reflectance_below_the_gap": 0.199, "electronic_polarisability_Å3_per_formula_unit": 9.22, "static_permittivity_tensor": [[11.3, 0, 0], [0, 11.3, 0], [0, 0, 11.3]], "electronic_permittivity_tensor": [[6.81, 0, 0], [0, 6.81, 0], [0, 0, 6.81]], "born_charges_e": [{"site": "Li", "mean": 0.91}, {"site": "Mg", "mean": 1.79}, {"site": "As", "mean": -2.7}], "infrared_active_frequencies_cm-1": [250, 327], "permittivity_that_each_adds": [4.18, 0.29], "other_optical_frequencies_cm-1": [], "highest_polar_longitudinal_frequency_cm-1": 347}, "structure": {"cell": {"a": 6.164}, "sites": [["Li", "4a", 0, 0, 0], ["Mg", "4b", 0.5, 0.5, 0.5], ["As", "4c", 0.25, 0.25, 0.25]], "relaxed_in": "r²SCAN", "starting_structure": "a calculated one from the Materials Project"}, "ground_state": {"method": "r²SCAN", "program": "dft", "energy_above_hull_meV_per_atom": 0, "magnetic_order": "none"}, "notes_on_the_results": {"notes": ["The k-mesh may be coarse for the vibrations. It wasn't refined further, since a small error in their forces would change the static permittivity by under 4%.", "Of the 4.47 that the ions add to the mean permittivity, 4.18 comes from the vibration at 250 cm⁻¹ (kinetic energy 62% Mg and 29% As). The polar vibrations' mean frequency, weighted by what each adds and taken over inverse squares, is 253 cm⁻¹.", "The lowest optical vibration's kinetic energy is 62% Mg and 29% As, and the highest one's 84% Li and 15% Mg."]}, "run_times": {"this_property": ["r²SCAN DFPT Γ-point phonons, permittivity and Born charges with their ground state (3 atoms, 6×6×6 k-mesh, further k-points of its own for the field's response): 10 s on 4 vCPUs (AMD EPYC 9R45)."]}}